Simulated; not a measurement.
{"formula": "RbK2Au3Sb2", "space_group": "R-3m", "property": "refractive index and optical absorption", "method": {"name": "r²SCAN+rVV10 by independent particles, moved to HSE06's gap, without excitons, local fields, phonons or spin–orbit coupling", "program": "dft", "known_error": "In our tests on 54 crystals with direct gaps over 1.2 eV, it missed the refractive index measured below the gap by 3% on average, while Abbe numbers were about a quarter too high, and absorption near the edge was often only half the measured."}, "notes": ["If p, d or f levels of Au and Sb form a band edge, spin–orbit coupling mixes them, which can shrink the spread between polarisations.", "The onsets share the error of HSE06's gap. In our tests on 150 semiconductors to which it gave 1 to 4 eV, HSE06 missed the measured gap by 0.3 eV on average, and was up to about 1 eV too narrow in ionic ones.", "Coordinates of k are in the reciprocal axes of the conventional cell.", "The remaining notes are on the crystal's structure and ground state.", "Without spin–orbit coupling, a narrow gap in r²SCAN+rVV10 of a compound of Sb, Te, Hg or Tl can be too wide as well as too narrow.", "With spin–orbit coupling a gap in r²SCAN+rVV10 is usually too narrow, so it needn't be nearer the real one than the gap without."], "caution": "Some of these results are doubtful; see the notes after them.", "values": {"refractive_index_at_long_wavelengths": 3.15, "electronic_permittivity": 9.95, "refractive_index_at_589_nm": 4.53, "refractive_index_at_589_nm_by_polarisation": {"across c": 4.55, "along c": 4.58}, "birefringence_at_long_wavelengths": 0.013, "birefringence_at_589_nm": 0.031, "abbe_number": null, "onset_of_direct_absorption_at_1_per_μm_eV": 1.5, "onset_above_band_gap_eV": 0.12, "onset_of_direct_absorption_at_10_per_μm_eV": 2.04, "direct_absorption_at_589_nm_per_μm": 17, "efficiency_of_an_ideal_solar_cell_0.5_μm_thick_by_direct_absorption_percent": 28.7}, "structure": {"cell": {"a": 6.213, "c": 21.608}, "sites": [["Rb", "3a", 0, 0, 0], ["K", "6c", 0, 0, 0.4205], ["Au", "9d", 0.5, 0, 0.5], ["Sb", "6c", 0, 0, 0.2586]], "relaxed_in": "r²SCAN+rVV10", "starting_structure": "a calculated one from the Open Quantum Materials Database"}, "ground_state": {"method": "r²SCAN+rVV10", "program": "dft", "energy_above_hull_meV_per_atom": 0, "magnetic_order": "none"}, "notes_on_the_results": {"notes": ["Every transition is moved up by 0.30 eV, which makes the least direct gap 1.48 eV, as in HSE06. The band gap in HSE06 is 1.38 eV, and without phonons nothing is absorbed between the two.", "The transition across r²SCAN+rVV10's least direct gap, at the zone-boundary point k = (0, 0, 1.5), is allowed: its Kane energy 2|p|²/m is 4.62 eV, as a mean over polarisations (6.9 across c and 0.00 along c). That is summed over the 2 transitions within about 0.03 eV of the lowest.", "Some polarisation reaches 1 per μm at 1.49 eV, and at 2.07 eV all of them do, a spread of 0.58 eV. By axis, it is first reached at 1.49 eV across c and 2.07 eV along c.", "Up to 8 eV, the mean ε₂, smoothed by 0.1 eV, has a peak of 18 at 2.7 eV.", "Light of 589 nm lies above the direct gap, so the index there is the real part of a complex one, which we haven't tested and which can change fast with the wavelength. The mean index rises by 0.0329 from 656 to 486 nm, for an Abbe number of 106.9, which doesn't count, since the crystal absorbs at or near those wavelengths.", "Sunlight (AM1.5G) offers 33.6 mA/cm² above the band gap of 1.38 eV, of which a film 500 nm thick on a mirror, with no reflection at its front, absorbs 28.8 by direct transitions. With only the radiative loss of a perfect absorber with that gap, a film's efficiency would be 28.7%.", "Spin–orbit coupling, which is left out, narrows the least direct gap by 0.32 eV, and may move the onsets by as much. A solar cell's efficiency could be far from this one."]}, "run_times": {"this_property": ["HSE06 single point with band energies (8 atoms, 108 k-points, bands at 3 k-points): 37 s on 16 vCPUs (AMD EPYC).", "r²SCAN+rVV10 single point with independent-particle optics (8 atoms, 108 k-points, 100 bands, k·p interpolation between the k-points): 60 s on 4 vCPUs (Intel Xeon).", "r²SCAN+rVV10 single point with independent-particle optics (8 atoms, 108 k-points, 1 k-point for the optics, 14 empty bands): 39 s on 4 vCPUs (Intel Xeon).", "Together these used 16 vCPU-minutes."]}}